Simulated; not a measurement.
{"formula": "Sr2MgUS5", "space_group": "Cmc2_1", "property": "magnetic ground state among collinear orders", "method": {"name": "r²SCAN", "program": "dft", "known_error": "On compounds of Ce, Yb and the actinides in our tests, it told rightly whether a magnet has a net moment or is an antiferromagnet in 29 of 41, and gave moments to 30 of 43 that have no magnetic order. Its competing phases and elements may have used any of our builds. Put on one zero, their energies agreed within 0.13 meV per atom in nine of ten, but about one magnetic run in fifty ended in another state."}, "notes": ["The moments are spins alone, and a site's is that within a sphere whose radius is about 0.4 of its atom's shortest bond.", "A label such as S1 counts that element's sites, in the structure's order.", "A partly filled 5f shell has several states in r²SCAN, and a calculation can end in one that is up to 0.1 eV per atom above the lowest, with another gap and another ranking of the magnetic orders.", "The moments on uranium are the spins alone, without the orbital moment, which opposes the spin and is usually as large or larger. The real moments on uranium, and their order, may be quite different, or they may vanish.", "r²SCAN puts the filled 5f levels of uranium too high and the empty ones too low, so the real gap may be much wider than r²SCAN's."], "caution": "Some of these results are doubtful; see the notes after them.", "structure": {"cell": {"a": 4.113, "b": 16.982, "c": 12.635}, "sites": [["Sr", "4a", 0, 0.1034, 0], ["Sr", "4a", 0, 0.1278, 0.3855], ["Mg", "4a", 0, 0.4761, 0.2277], ["U", "4a", 0, 0.2129, 0.6747], ["S", "4a", 0, 0.0574, 0.6357], ["S", "4a", 0, 0.2815, 0.0308], ["S", "4a", 0, 0.3062, 0.3136], ["S", "4a", 0, 0.3703, 0.6866], ["S", "4a", 0, 0.4965, 0.9124]], "relaxed_in": "r²SCAN", "starting_structure": "a calculated one from the Alexandria database"}, "values": {"magnetic_order": "ferromagnetic", "kind_of_order_is_decided_in_this_method": true, "net_moment_μB_per_formula_unit": 2.0, "magnetisation_T": 0.11, "site_moments_μB": {"U": 1.9, "S1": -0.03, "S2": -0.04, "S3": -0.04, "S4": -0.03}, "list_of_orders": [{"order": "spins opposed in all of the U–U pairs at 4.11 Å, half at 6.76 Å and half at 8.74 Å", "energy_meV_per_magnetic_atom": -8.3}, {"order": "parallel spins", "energy_meV_per_magnetic_atom": 0}, {"order": "spins opposed in none of the U–U pairs at 4.11 Å, half at 6.76 Å and none at 8.74 Å", "energy_meV_per_magnetic_atom": 0.3}, {"order": "spins opposed in none of the U–U pairs at 4.11 Å, all at 6.76 Å and none at 8.74 Å", "energy_meV_per_magnetic_atom": 0.6}]}, "ground_state": {"method": "r²SCAN", "program": "dft", "energy_above_hull_meV_per_atom": 40}, "notes_on_the_results": {"notes": ["By their coarse meshes of k-points, the list's energies can be several meV off.", "This is the lowest state found from eight collinear starts. The list's distances and energies, per U, are from rougher runs with fewer k-points, on the structure relaxed from parallel spins. With the two compared states relaxed and with the full k-points, the best other state lies 9.0 meV per U higher. The gap depends on the magnetic order: on the k-points of the final runs in r²SCAN, an order with opposed spins at +9.0 meV per U has a gap about 0.6 eV wider than the given order's. The list leaves out further states, from +0.6 up. In the list, the states at +0.3 and +0.6 are metals.", "Its bands and formation energy have no values with spin–orbit coupling, since the further runs for that didn't find the crystal's gap again, even without the coupling.", "The sizes of their spin moments in μB with the coupling, and in brackets without it, are: U 1.75 (1.91), net 1.87 (2.00) per formula unit."]}}